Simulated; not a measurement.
{"material": "amorphous SiO₂/largely crystalline HfO₂ with an oxide layer of 75% Be and 25% Li", "family": "dipole layers between amorphous silica and largely crystalline hafnia", "design": {"dopant": "Li", "codopant": "Be", "share": 75}, "added_cations_1e14_per_cm2": {"Be": 5.44, "Li": 1.81}, "method": "Learned potentials made this structure. NEP89 quenched the two films, and PET-MAD relaxed them, and then, with every mass set to 25 u, melted the middle of the stack at 5000 K, held it at 3200 K for 4.5 ps, cooled it to 1400 K in 9 ps and then to 100 K, and relaxed it. r²SCAN at 500 eV (PAW, Γ point, dipole correction) then relaxed it for up to 12 steps, towards 0.12 eV/Å. Atoms tagged 0 stayed where the potentials put them, and those tagged 2 moved as one body. The undoped stacks' and crystalline oxides' values were calculated beforehand in the DFT code, with the same PAW files. A threshold shift is the vacuum step of a blank, which is the same stack with a layer of HfO₂, less this stack's.", "check_against_measurements": "This method missed its check: for six elements, differences between mean shifts were 0.32 V off, where 0.25 was allowed and predicting no change gives 0.44. That supports a large change's direction, and not its size. The other quantities are unchecked. No measured shift was compared for Be. No measured shift was compared for Li.", "limits": "There is no silicon channel, gate metal or fixed charge, and the layer was put at the interface by hand. The potentials have no explicit long-range electrostatics. PET-MAD's energies favour large dipoles more than r²SCAN's do, so it probably exaggerates differences between layers. The slab's free faces can set its gap. The melt's height is fixed by an assumed volume for each oxide, which the added thickness mostly repeats.", "note": "This is one small glass. Its step scatters from glass to glass by 0.6 to 1.2 V, depending on the layer, so only the mean of many is a prediction. A state's shares are as the DFT code divides it among the atoms, and another division would give other shares.", "zero_of_the_shifts": "The blank only adds HfO₂ to HfO₂, which should shift nothing, yet its vacuum step lies 0.26 ± 0.05 V from that of the stack with no layer, for an unknown cause. So the zero of these shifts is unsure by about that much, and those from the blank were mostly more negative than the measured ones. This layer's mean shift is negative from the blank and positive from the stack with no layer, so the calculation doesn't show which way it moves a threshold.", "threshold_shift_of_all_cells_V": {"mean": -0.21, "standard_error": 0.079, "cells": 128, "mean_from_the_stack_with_no_layer": 0.055}, "r2SCAN": {"vacuum_step_hafnia_less_silica_eV": -2.803, "slab_gap_eV": 2.256, "highest_filled_state_shares": {"O": 0.94, "Si": 0.05, "Hf": 0.0, "Be": 0.0, "Li": 0.01}, "lowest_empty_state_shares": {"O": 0.4, "Si": 0.0, "Hf": 0.6, "Be": 0.0, "Li": 0.0}, "threshold_shift_V": 1.113, "largest_force_left_eV_per_angstrom": 0.101, "dopants": {"Be": {"effective_coordination_number": 3.09, "oxygen_bond_angstrom": 1.584, "share_of_its_oxygens_on_Si": 0.54, "share_of_its_oxygens_on_Hf": 0.46}, "Li": {"effective_coordination_number": 2.36, "oxygen_bond_angstrom": 2.001, "share_of_its_oxygens_on_Si": 1.0, "share_of_its_oxygens_on_Hf": 0.2}}, "Si_O_Si_bridges": 43, "oxygens_on_one_Si": 10, "O_O_bonds": 0}, "structure_from_the_learned_potentials": {"cell_angstrom": [10.5, 10.5, 28.0], "elements": "O O O O O O O O O Si O O Si Si O Si Si Si O O O O O O O Si O O O O O Si O O O O O O O O O O Si Si Si O Si O O O Si O O O Si Si O O Si Si Si O Si O Si Si O O Si O Si Si O Hf O O O O O O O Hf Hf O O O Hf Hf O Hf O O O Hf Hf O Hf O O O Hf O O O O O O Hf O O O O Hf O O Hf O Hf Hf O O O O Hf O Hf O O O O O Hf O Hf Hf O Hf Hf O Hf O Hf O O O Be O O O O Be O O Be Be Be Be Li Li", "tags": "100100010010101110101101110110001101111000110010000000101110111110110000222121121221112121122211111112121211212221111122122112111222221221222122111111111111111", "positions_angstrom": [[3.135, 2.627, 10.105], [7.977, 2.748, 7.1], [0.426, 9.484, 7.682], [1.299, 8.351, 10.547], [2.584, 2.646, 5.972], [4.185, 0.449, 6.434], [9.515, 9.741, 5.496], [1.556, 5.726, 10.062], [2.039, 4.202, 7.999], [7.746, 1.691, 8.296], [0.208, 9.869, 12.468], [6.371, 1.012, 7.839], [2.642, 1.167, 9.659], [0.568, 9.525, 6.056], [4.863, 4.404, 11.118], [5.404, 5.4, 9.926], [1.448, 6.864, 11.172], [9.56, 9.828, 8.47], [6.455, 10.284, 10.549], [1.297, 8.131, 5.559], [8.728, 6.134, 10.34], [3.884, 0.233, 9.929], [8.597, 4.931, 5.859], [10.292, 5.964, 14.838], [7.509, 2.057, 9.889], [2.12, 2.744, 13.772], [0.085, 3.268, 6.471], [8.93, 8.43, 14.73], [6.037, 6.658, 10.6], [8.351, 9.051, 7.715], [9.152, 0.88, 8.3], [5.559, 10.349, 7.092], [3.101, 3.071, 12.549], [0.244, 6.397, 12.149], [2.138, 6.81, 7.734], [1.36, 0.563, 10.468], [9.652, 9.581, 10.063], [5.342, 1.936, 11.545], [9.227, 4.247, 12.136], [9.245, 4.48, 8.442], [2.243, 1.184, 8.125], [7.773, 6.522, 7.81], [9.207, 5.794, 11.843], [3.716, 8.245, 12.392], [9.147, 3.828, 6.934], [1.614, 5.299, 5.676], [4.146, 2.999, 11.33], [8.038, 7.598, 5.473], [1.598, 0.23, 5.723], [6.657, 4.666, 9.069], [1.607, 3.85, 6.48], [4.051, 5.562, 8.992], [10.165, 6.702, 6.839], [6.602, 9.758, 5.952], [6.788, 1.286, 11.154], [1.216, 6.734, 6.399], [9.751, 0.534, 16.698], [7.713, 5.685, 15.289], [5.079, 9.668, 9.934], [2.69, 1.112, 6.556], [8.797, 6.752, 14.639], [0.754, 3.714, 13.745], [1.463, 10.128, 13.555], [4.548, 8.661, 11.089], [0.542, 9.735, 10.87], [8.066, 5.465, 8.99], [1.567, 1.225, 13.733], [7.635, 1.21, 12.545], [8.619, 6.443, 6.437], [5.19, 9.317, 8.324], [2.451, 5.576, 8.747], [8.099, 9.102, 6.103], [5.544, 3.95, 20.71], [4.075, 7.45, 22.097], [2.779, 2.203, 22.472], [2.792, 6.958, 12.024], [5.221, 9.2, 22.523], [1.208, 7.505, 16.925], [8.356, 6.652, 12.984], [8.074, 3.951, 20.52], [1.921, 2.248, 18.814], [6.661, 5.7, 21.0], [1.41, 2.203, 20.997], [9.403, 5.649, 18.65], [6.86, 5.58, 18.781], [6.18, 1.988, 14.838], [1.411, 9.202, 20.995], [0.18, 5.685, 17.066], [10.472, 2.2, 22.524], [2.835, 0.31, 18.306], [6.438, 7.492, 16.985], [2.78, 9.205, 22.47], [2.778, 5.706, 22.471], [4.074, 0.45, 22.1], [8.305, 3.869, 18.427], [9.544, 3.906, 16.681], [2.969, 4.156, 18.381], [2.804, 9.511, 12.886], [9.621, 2.202, 18.656], [2.463, 5.672, 14.397], [5.749, 9.376, 17.299], [2.824, 7.452, 20.512], [1.538, 4.064, 16.981], [5.219, 5.699, 22.522], [1.802, 0.771, 16.769], [8.029, 5.703, 22.476], [4.654, 0.724, 17.544], [5.911, 2.109, 16.713], [0.294, 3.952, 20.71], [6.798, 9.207, 18.918], [0.295, 7.452, 20.71], [10.473, 9.202, 22.523], [9.325, 7.451, 22.102], [9.213, 7.148, 16.708], [7.02, 2.17, 18.754], [5.746, 5.498, 16.863], [1.582, 5.715, 18.87], [10.216, 8.982, 16.299], [4.073, 3.949, 22.1], [8.075, 0.452, 20.518], [1.646, 9.258, 18.931], [8.031, 2.204, 22.477], [8.076, 7.45, 20.518], [0.486, 2.211, 17.146], [3.997, 6.005, 17.957], [6.662, 2.202, 21.002], [3.864, 8.901, 17.718], [2.992, 3.079, 15.071], [4.664, 5.409, 15.213], [2.824, 0.452, 20.514], [5.546, 0.452, 20.71], [9.327, 0.45, 22.101], [0.296, 0.452, 20.706], [1.41, 5.703, 20.996], [2.597, 7.497, 18.372], [5.221, 2.201, 22.527], [6.662, 9.201, 21.0], [8.449, 0.47, 18.35], [5.548, 7.451, 20.709], [9.324, 3.951, 22.104], [8.03, 9.204, 22.475], [8.103, 7.34, 18.377], [2.822, 3.952, 20.516], [10.472, 5.702, 22.525], [7.081, 3.849, 16.728], [3.863, 6.423, 14.284], [8.532, 3.08, 14.363], [9.255, 9.088, 18.278], [4.637, 3.613, 17.438], [4.588, 7.608, 13.602], [8.239, 4.12, 15.526], [7.092, 0.306, 16.822], [1.034, 9.396, 14.889], [3.349, 4.542, 15.035], [0.999, 5.329, 14.024], [9.644, 3.54, 13.388], [7.385, 2.104, 13.868], [8.804, 9.842, 13.172], [6.36, 6.957, 12.325]]}, "structure_after_r2SCAN": {"cell_angstrom": [10.5, 10.5, 28.0], "elements": "O O O O O O O O O Si O O Si Si O Si Si Si O O O O O O O Si O O O O O Si O O O O O O O O O O Si Si Si O Si O O O Si O O O Si Si O O Si Si Si O Si O Si Si O O Si O Si Si O Hf O O O O O O O Hf Hf O O O Hf Hf O Hf O O O Hf Hf O Hf O O O Hf O O O O O O Hf O O O O Hf O O Hf O Hf Hf O O O O Hf O Hf O O O O O Hf O Hf Hf O Hf Hf O Hf O Hf O O O Be O O O O Be O O Be Be Be Be Li Li", "tags": "100100010010101110101101110110001101111000110010000000101110111110110000222121121221112121122211111112121211212221111122122112111222221221222122111111111111111", "positions_angstrom": [[3.158, 2.624, 10.09], [7.977, 2.748, 7.1], [0.426, 9.484, 7.682], [1.296, 8.329, 10.538], [2.584, 2.646, 5.972], [4.185, 0.449, 6.434], [9.515, 9.741, 5.496], [1.559, 5.706, 10.068], [2.039, 4.202, 7.999], [7.746, 1.691, 8.296], [0.23, 9.83, 12.454], [6.371, 1.012, 7.839], [2.652, 1.164, 9.652], [0.568, 9.525, 6.056], [4.861, 4.407, 11.117], [5.407, 5.399, 9.92], [1.451, 6.849, 11.167], [9.56, 9.828, 8.47], [6.458, 10.276, 10.538], [1.297, 8.131, 5.559], [8.75, 6.135, 10.33], [3.894, 0.234, 9.935], [8.597, 4.931, 5.859], [10.298, 5.907, 14.79], [7.512, 2.06, 9.887], [2.126, 2.702, 13.732], [0.085, 3.268, 6.471], [8.942, 8.386, 14.683], [6.048, 6.648, 10.604], [8.351, 9.051, 7.715], [9.152, 0.88, 8.3], [5.559, 10.349, 7.092], [3.125, 3.036, 12.533], [0.266, 6.352, 12.162], [2.138, 6.81, 7.734], [1.377, 0.552, 10.471], [9.652, 9.579, 10.066], [5.37, 1.939, 11.551], [9.242, 4.211, 12.094], [9.245, 4.48, 8.442], [2.243, 1.184, 8.125], [7.773, 6.522, 7.81], [9.223, 5.76, 11.819], [3.743, 8.222, 12.368], [9.147, 3.828, 6.934], [1.614, 5.299, 5.676], [4.169, 2.991, 11.31], [8.038, 7.598, 5.473], [1.598, 0.23, 5.723], [6.657, 4.666, 9.069], [1.607, 3.85, 6.48], [4.051, 5.562, 8.992], [10.165, 6.702, 6.839], [6.602, 9.758, 5.952], [6.797, 1.272, 11.133], [1.216, 6.734, 6.399], [9.797, 0.468, 16.641], [7.714, 5.626, 15.258], [5.081, 9.664, 9.924], [2.69, 1.112, 6.556], [8.806, 6.703, 14.609], [0.767, 3.675, 13.692], [1.488, 10.088, 13.525], [4.552, 8.644, 11.064], [0.554, 9.724, 10.849], [8.066, 5.465, 8.99], [1.57, 1.186, 13.708], [7.664, 1.157, 12.512], [8.619, 6.443, 6.437], [5.19, 9.317, 8.324], [2.451, 5.576, 8.747], [8.099, 9.102, 6.103], [5.59, 3.887, 20.625], [4.121, 7.388, 22.012], [2.825, 2.14, 22.387], [2.796, 6.949, 12.02], [5.267, 9.137, 22.438], [1.224, 7.442, 16.86], [8.363, 6.594, 12.967], [8.12, 3.889, 20.435], [1.946, 2.185, 18.737], [6.707, 5.637, 20.916], [1.456, 2.14, 20.912], [9.431, 5.587, 18.58], [6.886, 5.511, 18.696], [6.198, 1.942, 14.767], [1.458, 9.139, 20.91], [0.205, 5.622, 16.99], [10.518, 2.137, 22.439], [2.874, 0.244, 18.218], [6.461, 7.43, 16.915], [2.826, 9.142, 22.385], [2.824, 5.643, 22.386], [4.12, 0.387, 22.015], [8.337, 3.806, 18.348], [9.571, 3.848, 16.61], [3.01, 4.109, 18.293], [2.85, 9.493, 12.888], [9.653, 2.145, 18.579], [2.473, 5.625, 14.339], [5.778, 9.318, 17.198], [2.87, 7.389, 20.428], [1.569, 4.015, 16.916], [5.265, 5.636, 22.438], [1.851, 0.724, 16.692], [8.075, 5.64, 22.391], [4.69, 0.655, 17.473], [5.929, 2.046, 16.636], [0.34, 3.89, 20.626], [6.809, 9.155, 18.832], [0.341, 7.39, 20.625], [10.519, 9.139, 22.438], [9.371, 7.389, 22.018], [9.226, 7.083, 16.64], [7.05, 2.105, 18.688], [5.798, 5.434, 16.739], [1.62, 5.661, 18.797], [10.241, 8.918, 16.232], [4.119, 3.886, 22.016], [8.121, 0.389, 20.433], [1.683, 9.196, 18.85], [8.077, 2.141, 22.392], [8.122, 7.388, 20.433], [0.529, 2.156, 17.073], [4.014, 5.946, 17.831], [6.708, 2.139, 20.918], [3.896, 8.846, 17.63], [2.994, 3.03, 15.038], [4.692, 5.333, 15.11], [2.87, 0.389, 20.429], [5.592, 0.389, 20.625], [9.373, 0.387, 22.016], [0.342, 0.389, 20.621], [1.456, 5.64, 20.912], [2.633, 7.438, 18.275], [5.267, 2.138, 22.442], [6.708, 9.138, 20.915], [8.482, 0.41, 18.261], [5.594, 7.388, 20.624], [9.37, 3.888, 22.019], [8.076, 9.141, 22.39], [8.122, 7.278, 18.291], [2.868, 3.889, 20.431], [10.518, 5.639, 22.44], [7.12, 3.764, 16.654], [3.877, 6.352, 14.19], [8.56, 3.026, 14.309], [9.27, 9.021, 18.211], [4.677, 3.562, 17.368], [4.62, 7.56, 13.566], [8.263, 4.058, 15.466], [7.128, 0.252, 16.739], [1.074, 9.343, 14.859], [3.358, 4.491, 14.955], [1.006, 5.303, 13.933], [9.67, 3.487, 13.331], [7.41, 2.058, 13.807], [8.774, 9.847, 13.061], [6.397, 6.896, 12.324]]}, "run_times": ["melt and quench of 2 cells with the learned potential PET-MAD, 64 runs (159 atoms): 2,230 to 5,603 s each on 4 vCPUs (AMD EPYC, Intel Xeon).", "r²SCAN relaxation, 128 runs (159 atoms): 107 to 1,411 s each on 16 vCPUs (AMD EPYC, Intel Xeon).", "HSE06 single point, 4 runs (159 atoms): 487 to 757 s each on 16 vCPUs (AMD EPYC, Intel Xeon)."]}